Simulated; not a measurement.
{"formula": "Y2Cu3Au", "space_group": "Fmmm", "property": "orbital make-up of the electronic states", "method": {"name": "r²SCAN, with Löwdin's projections of the states", "program": "our DFT code", "known_error": "In our tests on 61 crystals, our DFT code and VASP agreed within 0.05 eV on a centre and 1 point on a share nine times in ten, but another choice of orbitals often changes a share by 10 to 60% of itself, and typically moves a centre by 0.1 eV, or by 0.3 for an early metal's d and 0.7 for a metal's p."}, "notes": ["Our DFT code projects the states on free atoms' orbitals, made orthogonal by Löwdin's method, and our own script averages over energy, so counts and shares are approximate.", "A shell's centre is the mean energy of the middle 80% of its filled states, over all its element's atoms, and its marks are the means around their 10% and 90% points. Its count includes its share of the bonds, so a formally empty shell has one too.", "Energies are from the Fermi level, and states are counted down to −12 eV, or −17 for Y 4d. A shell may have gaps between its marks, so its centre is a mean and needn't be a level. Weight in a distant band can pull a mark far out, and the centre too.", "Densities of states are of both spins, and are converged to about 5%, except beside narrow peaks and in dips. Those at the Fermi level are averaged over about 0.1 eV, so beside a steep edge they take in its tail.", "The rest of the states lies in shells that aren't named, such as most elements' outer s, or in no orbital, as between the atoms. Most metals' empty p shells aren't projected on, so their neighbours' counts and shares take in part of that weight.", "The d shell of Y is wide enough to take in part of the neighbours' states, so its weight in the filled states and at the Fermi level can be too high.", "These states are calculated without spin–orbit coupling, which would split Au 5d."], "structure": {"cell": {"a": 7.122, "b": 8.633, "c": 14.931}, "sites": [["Y", "8f", 0.25, 0.25, 0.25], ["Y", "8g", 0.2484, 0, 0], ["Cu", "8i", 0, 0, 0.161], ["Cu", "16m", 0, 0.2419, 0.0807], ["Au", "8i", 0, 0, 0.3331]], "relaxed_in": "r²SCAN", "starting_structure": "a calculated one from the Alexandria database"}, "values": {"filled_shells": {"Y 4d": {"electrons_per_atom": 2.2, "centre_eV": -2.48, "lower_mark_eV": -5.5, "upper_mark_eV": -0.2}, "Cu 3d": {"electrons_per_atom": 9.7, "centre_eV": -3.08, "lower_mark_eV": -4.0, "upper_mark_eV": -2.3}, "Au 5d": {"electrons_per_atom": 9.6, "centre_eV": -5.36, "lower_mark_eV": -5.9, "upper_mark_eV": -3.7}}, "states_at_the_fermi_level_per_eV_per_atom": 0.52, "mean_states_per_eV_per_atom_in_ranges_from_the_fermi_level": {"−1.5 to 0 eV": 0.43, "−0.3 to 0 eV": 0.57, "0 to 0.3 eV": 0.57, "0 to 1.5 eV": 0.71}, "shares_at_the_fermi_level_percent": {"Y 4d": 53, "Cu 3d": 7, "Au 5d": 2, "the rest": 38}, "states_at_the_fermi_level_per_eV_per_atom_of_its_element": {"Y 4d": 0.82, "Cu 3d": 0.073, "Au 5d": 0.056}}, "ground_state": {"method": "r²SCAN", "program": "our DFT code", "energy_above_hull_meV_per_atom": 47, "magnetic_order": "none"}, "notes_on_the_results": {"notes": ["Within 1.5 eV of the Fermi level the density of states, per eV and atom and averaged over about 0.1 eV, is highest (0.80) at +0.45 eV. Within 1.5 eV of the Fermi level it is lowest (0.29) at −0.80 eV."]}, "run_times": {"this_property": ["Our DFT code, r²SCAN single point with density of states (12 atoms, 7×7×7 k-mesh, 13×13×13 k-mesh for the density of states): 36 s on 16 vCPUs (AMD EPYC)."]}}